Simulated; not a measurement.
{"formula": "MnPt5", "space_group": "C2/m", "property": "orbital make-up of the electronic states", "method": {"name": "r²SCAN, with Löwdin's projections of the states", "program": "our DFT code", "known_error": "In our tests on 61 crystals, our DFT code and VASP agreed within 0.05 eV on a centre and 1 point on a share nine times in ten, but another choice of orbitals often changes a share by 10 to 60% of itself, and typically moves a centre by 0.1 eV, or by 0.3 for an early metal's d and 0.7 for a metal's p."}, "notes": ["Our DFT code projects the states on free atoms' orbitals, made orthogonal by Löwdin's method, and our own script averages over energy, so counts and shares are approximate.", "A shell's centre is the mean energy of the middle 80% of its filled states, over all its element's atoms, and its marks are the means around their 10% and 90% points. Its count includes its share of the bonds, so a formally empty shell has one too.", "Energies are from the Fermi level, and states are counted down to −12 eV. A shell may have gaps between its marks, so its centre is a mean and needn't be a level. Weight in a distant band can pull a mark far out, and the centre too.", "Densities of states are of both spins, and are converged to about 5%, except beside narrow peaks and in dips. Those at the Fermi level are averaged over about 0.1 eV, so beside a steep edge they take in its tail.", "The rest of the states lies in shells that aren't named, such as most elements' outer s, or in no orbital, as between the atoms. Most metals' empty p shells aren't projected on, so their neighbours' counts and shares take in part of that weight.", "These states are calculated without spin–orbit coupling, which would split Pt 5d.", "The remaining notes are on the crystal's structure and ground state.", "A non-collinear magnetic order, of which none was calculated, may be lower.", "r²SCAN can give a metal moments that are too large, or that the real one lacks, and can choose the wrong order."], "caution": "The crystal's structure or ground state is in some doubt; see the notes after the results.", "values": {"filled_shells": {"Mn 3d": {"electrons_per_atom": 5.4, "centre_eV": -2.95, "lower_mark_eV": -5.2, "upper_mark_eV": -1.0}, "Pt 5d": {"electrons_per_atom": 9.0, "centre_eV": -3.39, "lower_mark_eV": -6.0, "upper_mark_eV": -0.7}}, "states_at_the_fermi_level_per_eV_per_atom": 1.05, "mean_states_per_eV_per_atom_in_ranges_from_the_fermi_level": {"−1.5 to 0 eV": 1.18, "−0.3 to 0 eV": 1.18, "0 to 0.3 eV": 0.85, "0 to 1.5 eV": 0.48}, "shares_at_the_fermi_level_percent": {"Pt 5d": 89, "Mn 3d": 4, "the rest": 7}, "states_at_the_fermi_level_per_eV_per_atom_of_its_element": {"Mn 3d": 0.25, "Pt 5d": 1.13}}, "structure": {"cell": {"a": 4.793, "b": 8.395, "c": 4.792, "beta": 109.63}, "sites": [["Mn", "2a", 0, 0, 0], ["Pt", "2d", 0, 0.5, 0.5], ["Pt", "4g", 0, 0.3351, 0], ["Pt", "4h", 0, 0.1659, 0.5]], "relaxed_in": "r²SCAN", "starting_structure": "a calculated one from the Alexandria database"}, "ground_state": {"method": "r²SCAN", "program": "our DFT code", "energy_above_hull_meV_per_atom": 42, "magnetic_order": "antiferromagnetic"}, "notes_on_the_results": {"notes": ["Within 1.5 eV of the Fermi level the density of states, per eV and atom and averaged over about 0.1 eV, is highest (1.35) at the lower end of that range. Within 1.5 eV of the Fermi level it is lowest (0.33) at the upper end of that range.", "The remaining notes are on the crystal's structure and ground state.", "The crystal lies 42 meV per atom above another structure of this formula, one from Alexandria in space group Cmmm.", "In its magnetic order, a distortion shifts atoms by up to 0.02 Å, which is averaged out in the structure that is given."]}, "run_times": {"this_property": ["Our DFT code, r²SCAN single point with density of states (24 atoms, 144 k-points, 847-point k-mesh for the density of states, spin-polarised): 4.5 min on 16 vCPUs (AMD EPYC)."]}}